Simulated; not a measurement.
{"formula": "TiCo4Rh", "space_group": "F-43m", "property": "plasma frequency and Fermi velocity", "method": {"name": "r²SCAN", "program": "The DFT code and BoltzTraP2 26.3.1", "known_error": "In our tests on 28 metals, its plasma frequencies missed the measured ones by 13% in the median and were mostly too high, most of all in the magnets Fe and FeSn, at 1.7 and 2.6 times the measured."}, "notes": ["BoltzTraP2 interpolated the bands from 104 irreducible k-points. The sums over the Fermi surface are at 300 K, without spin–orbit coupling. The plasma frequency is Drude's, unscreened. All electrons are taken to have one mean free path λ, which isn't calculated. Correlations that make electrons heavier are left out.", "These are the figures of the magnetic order that is given, and can change much with that order.", "The remaining notes are on the crystal's structure and ground state.", "r²SCAN puts the magnetic metals Cr, Fe and Co too low in energy beside many of their compounds, so one that has been made can seem unstable, most of all where that element is among its competing phases.", "r²SCAN can give a metal moments that are too large, or that the real one lacks, and can choose the wrong order."], "caution": "The crystal's structure or ground state is in some doubt; see the notes after the results.", "structure": {"cell": {"a": 6.633}, "sites": [["Ti", "4a", 0, 0, 0], ["Co", "16e", 0.6251, 0.6251, 0.6251], ["Rh", "4c", 0.25, 0.25, 0.25]], "relaxed_in": "r²SCAN", "starting_structure": "a calculated one from the Alexandria database"}, "values": {"plasma_frequency_eV": 3.11, "rms_fermi_velocity_1e5_m_per_s": 2.45, "resistivity_times_mean_free_path_1e-16_ohm_m2": 16.7, "spin_polarisation_of_current_percent": 59}, "ground_state": {"method": "r²SCAN", "program": "dft", "energy_above_hull_meV_per_atom": 56, "magnetic_order": "ferrimagnetic"}, "notes_on_the_results": {"notes": ["The mean plasma frequency is 2.77 eV for the majority spin and 1.41 eV for the minority spin, which add in squares. In these sums the two spins have 0.24 and 0.51 states per eV and atom, with root-mean-square velocities of 3.84 and 1.35 × 10⁵ m/s. With one relaxation time, the current's spin polarisation is 59%, in favour of the majority spin.", "The remaining notes are on the crystal's structure and ground state.", "The ground state leaves out spin–orbit coupling, which is strong on Rh, and can change or remove the moments, and with them the order and any gap."]}, "run_times": {"this_property": ["r²SCAN single point with band energies, 2 runs (6 atoms, 11×11×11 k-mesh, spin-polarised): 17 s (bands at 45 k-points) and 20 s (bands at 104 k-points) on 4 vCPUs (AMD EPYC).", "r²SCAN single point with band energies (6 atoms, 11×11×11 k-mesh, bands at 320 k-points, spin-polarised): 20 s on 16 vCPUs (AMD EPYC).", "BoltzTraP2, band interpolation and Boltzmann transport, 2 runs (6 atoms, 11 bands): 11 s (104 irreducible k-points) and 13 s (45 irreducible k-points) on 4 vCPUs (AMD EPYC).", "Together these used 9.4 vCPU-minutes."]}}